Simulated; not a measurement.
{"formula": "CrGeTe4", "space_group": "Imma", "property": "magnetic ground state among collinear orders", "method": {"name": "r²SCAN+rVV10", "program": "dft", "known_error": "On metals of V to Ni other than oxides and halides in our tests, it told rightly whether a magnet has a net moment or is an antiferromagnet in 82 of 96, made strong magnets' net moments 14% too large on average, and gave moments to 13 of 22 that have no magnetic order. Its competing phases and elements may have used any of our builds. Put on one zero, their energies agreed within 0.13 meV per atom in nine of ten, but about one magnetic run in fifty ended in another state."}, "notes": ["The moments are spins alone, and a site's is that within a sphere whose radius is about 0.4 of its atom's shortest bond.", "A label such as Te1 counts that element's sites, in the structure's order.", "The values with spin–orbit coupling rest on a further run, with no atom moved and the spins started along c. All the others leave it out.", "The polarisation is averaged over about 0.1 eV.", "Moments that are too large can reverse the polarisation's sign, as they do in iron.", "In our tests, without rVV10, r²SCAN made most magnetic metals' net moments too large, a few by over half. A weak moment can be several times too large, and even a large one may not be real."], "caution": "Some of these results are doubtful; see the notes after them.", "structure": {"cell": {"a": 7.597, "b": 7.798, "c": 11.232}, "sites": [["Cr", "4c", 0.25, 0.25, 0.25], ["Ge", "4a", 0, 0, 0], ["Te", "8h", 0, 0.0049, 0.2481], ["Te", "8i", 0.2318, 0.25, 0.4888]], "relaxed_in": "r²SCAN+rVV10", "starting_structure": "a calculated one from the Alexandria database"}, "values": {"magnetic_order": "ferromagnetic", "kind_of_order_is_decided_in_this_method": false, "net_moment_μB_per_formula_unit": 2.23, "magnetisation_T": 0.16, "site_moments_μB": {"Cr": 2.88, "Ge": 0.03, "Te1": -0.16, "Te2": -0.11}, "spin_polarisation_at_fermi_level_percent": 11, "with_spin_orbit": {"sizes_of_spin_moments_μB": {"Cr": 2.89, "Te": 0.13}, "net_spin_moment_μB_per_formula_unit": 2.31}, "without_it_on_the_same_k_points": {"sizes_of_spin_moments_μB": {"Cr": 2.88, "Te": 0.13}, "net_spin_moment_μB_per_formula_unit": 2.26}, "list_of_orders": [{"order": "parallel spins", "energy_meV_per_magnetic_atom": 0}, {"order": "spins opposed in none of the Cr–Cr pairs at 3.80 Å and half at 6.84 Å", "energy_meV_per_magnetic_atom": 14.3}, {"order": "spins opposed in none of the Cr–Cr pairs at 3.80 Å and 3/4 at 6.84 Å", "energy_meV_per_magnetic_atom": 21}, {"order": "spins opposed in none of the Cr–Cr pairs at 3.80 Å and all at 6.84 Å", "energy_meV_per_magnetic_atom": 33}, {"order": "spins opposed in all of the Cr–Cr pairs at 3.80 Å and all at 6.84 Å", "energy_meV_per_magnetic_atom": 42}]}, "ground_state": {"method": "r²SCAN+rVV10", "program": "dft", "energy_above_hull_meV_per_atom": 106}, "notes_on_the_results": {"notes": ["By their coarse meshes of k-points, the list's energies can be several meV off.", "The magnetic order is undecided, since the lowest states are too close to rank with confidence. One of them has opposed spins and no net moment, and the values are for another.", "This is the lowest state found from nine collinear starts. The list's distances and energies, per Cr, are from rougher runs with fewer k-points, on the structure relaxed from parallel spins. With the two compared states relaxed and with the full k-points, the best other state lies 3.8 meV per Cr higher. The list leaves out further states, from +42 up.", "The best other state, which lay at +14.3 meV per Cr in the rougher runs, has relaxed into a structure that differs from the ground state's by a strain of up to 2.6%. A start with parallel spins that is relaxed from there reaches no clearly lower form."]}}